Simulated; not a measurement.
{"formula": "AgZnF6", "space_group": "P-31c", "property": "electric field gradients and quadrupole couplings", "method": {"name": "r²SCAN", "program": "dft", "known_error": "In our tests on 74 crystals, none a known magnet or with a U, 83 quadrupole couplings lay typically 10% from the measured ones, but small ones can be far off, and in four salts with nearly degenerate d orbitals Fe's Mössbauer splittings were mostly 1.6 to 3 times too large."}, "notes": ["The gradients are for atoms at rest. Vzz is the tensor's principal value of largest size. A coupling is the size of eQVzz/h, for the isotope's tabulated quadrupole moment Q (Stone, IAEA, INDC(NDS)-0833, 2021).", "The remaining notes are on the crystal's structure and ground state.", "r²SCAN can choose the wrong magnetic order, or give one to a crystal that really has none."], "caution": "The crystal's structure or ground state is in some doubt; see the notes after the results.", "structure": {"cell": {"a": 4.95, "c": 9.388}, "sites": [["Ag", "2b", 0, 0, 0], ["Zn", "2c", "1/3", "2/3", 0.25], ["F", "12i", 0.0171, 0.3345, 0.1249]], "relaxed_in": "r²SCAN", "starting_structure": "a calculated one from the Alexandria database"}, "values": {"sites": {"Ag": {"Vzz_1e21_V_per_m2": -14.9, "asymmetry": 0.29}, "Zn": {"Vzz_1e21_V_per_m2": -4.08, "asymmetry": 0.43, "Vzz_axis": "at 13° to its shortest bond (to F)", "isotope": "67Zn", "quadrupole_coupling_size_MHz": 12.0, "highest_NQR_line_MHz": 3.49}, "F": {"Vzz_1e21_V_per_m2": 25.7, "asymmetry": 0.17}}}, "ground_state": {"method": "r²SCAN", "program": "dft", "energy_above_hull_meV_per_atom": 7, "magnetic_order": "antiferromagnetic"}, "notes_on_the_results": {"notes": ["The gradients are those of the magnetic state, whose order, uneven filling of the orbitals or slight distortion can give a site a gradient or an asymmetry that the structure's symmetry forbids. Where it makes a site's atoms differ, the largest is given. Vzz runs from +18.2 to +25.7 at F. An NQR line leaves out the hyperfine field of that order, which would split it.", "The remaining notes are on the crystal's structure and ground state.", "In its magnetic order, a distortion strains the crystal by up to 1.2% and shifts atoms by up to 0.09 Å, which is averaged out in the structure that is given.", "Without a U, the gap in r²SCAN of a compound with moments on an open d shell can be several times too narrow."]}, "run_times": {"this_property": ["r²SCAN single point with electric field gradients (32 atoms, 96 k-points, spin-polarised): 33 s on 16 vCPUs (AMD EPYC)."]}}